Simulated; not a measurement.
{"formula": "TlPbBr2Cl", "space_group": "Cmcm", "property": "Bader charges", "method": {"name": "r²SCAN+rVV10, with Bader's analysis of the density", "program": "our DFT code", "known_error": "In our tests on over 100 crystals, our DFT code's and VASP's mean charges of an element differed by 0.01 e in the median, and by about 0.3 e at most, in perchlorates, where our DFT code's match a calculation with all the electrons."}, "notes": ["A Bader charge is not an oxidation state: in a salt it's usually smaller, and in an alloy it also counts how the atoms share the space.", "Our own script averages the atoms' charges, and gives any maximum of the density on a bond between two like atoms of a non-metal or metalloid to those atoms.", "The values leave out spin–orbit coupling.", "The remaining notes are on the crystal's structure and ground state.", "Without spin–orbit coupling, the gap in r²SCAN+rVV10 of a halide of Tl or Pb is typically about 10% too narrow.", "With spin–orbit coupling a gap in r²SCAN+rVV10 is usually too narrow, so it needn't be nearer the real one than the gap without."], "values": {"mean_charges_e": {"Tl": 0.72, "Pb": 1.24, "Br": -0.63, "Cl": -0.7}, "mean_basin_volumes_Å3": {"Tl": 30.8, "Pb": 24.7, "Br": 37.2, "Cl": 33.1}}, "structure": {"cell": {"a": 4.378, "b": 14.022, "c": 10.629}, "sites": [["Tl", "4c", 0, 0.2609, 0.25], ["Pb", "4a", 0, 0, 0], ["Br", "8f", 0, 0.3568, 0.557], ["Cl", "4c", 0, 0.9238, 0.25]], "relaxed_in": "r²SCAN+rVV10", "starting_structure": "a calculated one, made by putting other elements into a structure from the Materials Project or the Crystallography Open Database and relaxing it with the learned potential PET-OMat"}, "ground_state": {"method": "r²SCAN+rVV10", "program": "our DFT code", "energy_above_hull_meV_per_atom": 19, "magnetic_order": "none"}, "run_times": {"this_property": ["Our DFT code, r²SCAN+rVV10 single point with Bader charges (10 atoms, 144 k-points): 34 s on 4 vCPUs (Intel Xeon)."]}}